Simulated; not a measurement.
{"formula": "ZnGaAlSe4", "space_group": "I-4", "property": "dielectric response", "method": {"name": "r²SCAN perturbation theory, at 0 K", "program": "dft", "known_error": "In our tests against measurements, in r²SCAN, electronic permittivities of main-group and closed-shell compounds were typically 4% too high (65 crystals), and static ones under 20 were 4% off (85, mostly measured at room temperature)."}, "notes": ["The indices and the reflectance, at normal incidence, hold well below the gap and above the vibrations, and the polarisability is by Clausius and Mossotti's relation. A single permittivity is a mean over directions, and the single index and the reflectance follow from the mean electronic permittivity. The principal indices are listed lowest first, and the birefringence is their spread.", "Tensors have x along a and y in the plane of a and b, and a Born tensor is that of the atom at its site's listed position, with a row for each direction of the field.", "The listed frequencies are harmonic, at Γ and transverse, with each degenerate set given once. Stability away from Γ wasn't calculated.", "The static permittivity is for a cell that keeps its shape, so it leaves out any part from a piezoelectric strain.", "The remaining notes are on the crystal's structure and ground state.", "The gap in r²SCAN is typically 20 to 30% too narrow, by our tests."], "caution": "Some of these results are doubtful; see the notes after them.", "values": {"static_permittivity": 9.11, "electronic_permittivity": 6.22, "ionic_permittivity": 2.89, "refractive_index": 2.49, "principal_refractive_indices": [2.491, 2.491, 2.497], "birefringence": 0.006, "reflectance_below_the_gap": 0.183, "electronic_polarisability_Å3_per_formula_unit": 25.7, "static_permittivity_tensor": [[9.1, 0, 0], [0, 9.1, 0], [0, 0, 9.13]], "electronic_permittivity_tensor": [[6.21, 0, 0], [0, 6.21, 0], [0, 0, 6.24]], "born_charges_e": [{"site": "Zn", "mean": 2.09, "tensor": [[2.24, -0.25, 0], [0.25, 2.24, 0], [0, 0, 1.79]]}, {"site": "Ga", "mean": 2.63, "tensor": [[2.7, 0.41, 0], [-0.41, 2.7, 0], [0, 0, 2.49]]}, {"site": "Al", "mean": 2.51, "tensor": [[2.24, -0.24, 0], [0.24, 2.24, 0], [0, 0, 3.04]]}, {"site": "Se", "mean": -1.81, "tensor": [[-1.91, -0.41, -0.47], [-0.44, -1.68, 0.33], [-0.48, 0.42, -1.83]]}], "infrared_active_frequencies_cm-1": [84, 92, 114, 140, 193, 216, 235, 252, 331, 363], "permittivity_that_each_adds": [0.3, 0.0, 0.1, 0.11, 0.52, 0.25, 0.64, 0.31, 0.28, 0.38], "other_optical_frequencies_cm-1": [142, 185, 210], "highest_polar_longitudinal_frequency_cm-1": 382}, "structure": {"cell": {"a": 5.573, "c": 10.901}, "sites": [["Zn", "2a", 0, 0, 0], ["Ga", "2b", 0, 0, 0.5], ["Al", "2c", 0, 0.5, 0.25], ["Se", "8g", 0.2385, 0.2542, 0.6327]], "relaxed_in": "r²SCAN", "starting_structure": "a calculated one, made by putting other elements into a structure from the Materials Project or the Crystallography Open Database and relaxing it with the learned potential PET-OMat"}, "ground_state": {"method": "r²SCAN", "program": "dft", "energy_above_hull_meV_per_atom": 2, "magnetic_order": "none"}, "notes_on_the_results": {"notes": ["The k-mesh may be coarse for the vibrations. It wasn't refined further, since a small error in their forces would change the static permittivity by under 4%.", "Of the 2.89 that the ions add to the mean permittivity, 0.64 comes from the vibration at 235 cm⁻¹ (kinetic energy 54% Ga and 46% Se), 0.52 from that at 193 cm⁻¹ (50% Zn and 48% Se) and 0.38 from that at 363 cm⁻¹ (83% Al and 17% Se). The lowest vibration that adds 0.1 or more is at 84 cm⁻¹ (68% Se and 23% Zn), and adds 0.30. The polar vibrations' mean frequency, weighted by what each adds and taken over inverse squares, is 173 cm⁻¹.", "The lowest optical vibration's kinetic energy is 68% Se and 23% Zn, and the highest one's 83% Al and 17% Se."]}, "run_times": {"this_property": ["r²SCAN DFPT Γ-point phonons, permittivity and Born charges with their ground state (7 atoms, 5×5×5 k-mesh, further k-points of its own for the field's response): 24 s on 16 vCPUs (AMD EPYC)."]}}